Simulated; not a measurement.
{"formula": "LaCuGa2Si", "space_group": "Imm2", "property": "electric field gradients and quadrupole couplings", "method": {"name": "r²SCAN", "program": "dft", "known_error": "In our tests on 74 crystals, 83 quadrupole couplings of various elements lay typically 10% from the measured ones, and within 25% four times in five, though small ones can be far off."}, "notes": ["The gradients are for atoms at rest. Vzz is the tensor's principal value of largest size. A coupling is the size of eQVzz/h, for the isotope's tabulated quadrupole moment Q (Stone, IAEA, INDC(NDS)-0833, 2021). A site's number counts its element's sites in the structure's order."], "caution": "Some of these results are doubtful; see the notes after them.", "structure": {"cell": {"a": 4.244, "b": 4.304, "c": 10.15}, "sites": [["La", "2a", 0, 0, 0], ["Cu", "2b", 0, 0.5, 0.2432], ["Ga", "2a", 0, 0, 0.3793], ["Ga", "2b", 0, 0.5, 0.7485], ["Si", "2a", 0, 0, 0.6207]], "relaxed_in": "r²SCAN", "starting_structure": "a calculated one from the Alexandria database"}, "values": {"sites": {"La": {"Vzz_1e21_V_per_m2": 3.9, "asymmetry": 0.46, "isotope": "139La", "quadrupole_coupling_size_MHz": 19.4, "highest_NQR_line_MHz": 4.07}, "Cu": {"Vzz_1e21_V_per_m2": -2.79, "asymmetry": 0.18, "Vzz_axis": "along c", "isotope": "63Cu", "quadrupole_coupling_size_MHz": 14.9, "highest_NQR_line_MHz": 7.47}, "Ga1": {"Vzz_1e21_V_per_m2": -3.01, "asymmetry": 0.43, "isotope": "69Ga", "quadrupole_coupling_size_MHz": 12.4, "highest_NQR_line_MHz": 6.4}, "Ga2": {"Vzz_1e21_V_per_m2": -5.77, "asymmetry": 0.47, "isotope": "69Ga", "quadrupole_coupling_size_MHz": 23.9, "highest_NQR_line_MHz": 12.4}, "Si": {"Vzz_1e21_V_per_m2": -2.66, "asymmetry": 0.06}}}, "ground_state": {"method": "r²SCAN", "program": "dft", "energy_above_hull_meV_per_atom": 51, "magnetic_order": "none"}, "notes_on_the_results": {"notes": ["By Löwdin's projections, Cu's d orbitals hold 9.70 electrons, and dxy + dx²−y² − (dxz + dyz)/2 − dz² is +0.01, with z along the axis of Vzz. These counts move charge from anions to cations, so they compare only between sites with like neighbours, and to about 0.03 electron. A positive imbalance makes Vzz more positive, but uneven p orbitals, which aren't counted, often outweigh it.", "At La, Ga1, Ga2 and Si, a coarser mesh of k-points may change the gradient by up to a quarter, or by 0.04 × 10²¹ V/m² where it is small."]}, "run_times": {"this_property": ["r²SCAN single point with electric field gradients (5 atoms, 4,500 k-points): 27 s on 16 vCPUs (AMD EPYC).", "r²SCAN single point with electric field gradients (5 atoms, 2,025 k-points): 37 s on 4 vCPUs (AMD EPYC).", "r²SCAN single point (5 atoms, 960 k-points): 26 s on 4 vCPUs (AMD EPYC).", "Together these used 11 vCPU-minutes."]}}